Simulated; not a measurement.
{"formula": "Ru2Sb3P", "space_group": "Pm", "property": "Mössbauer parameters", "of": {"nucleus": "121Sb"}, "method": {"name": "r²SCAN", "program": "dft", "known_error": "In our tests its isomer shifts missed 16 measured ones by 0.5 mm/s on average, and its quadrupole couplings missed 83 measured ones of various elements, three of them Sb's, by 10% in the median."}, "notes": ["The parameters are for atoms at rest. Velocities are for the γ ray of 37.13 keV. The coupling is eQVzz, for the ground level's tabulated quadrupole moment Q of −543 mb (Stone, IAEA, INDC(NDS)-0833, 2021). A site's number counts its element's sites in the structure's order.", "The isomer shift is against InSb, from the density at the nucleus by a straight line that is fitted to the measured shifts of 16 sites. In our tests that line put InSb itself at +0.47 mm/s, and not at zero. How well it ranks similar crystals hasn't been tested.", "Spin–orbit coupling is left out, which can move the gradients at and beside Sb. In our tests it moved some heavy elements' by next to nothing, and Bi's in Bi₂Se₃ by over half.", "Where the asymmetry is near 1, the signs and Vzz's axis say little."], "caution": "The crystal's structure or ground state is in some doubt; see the notes after the results.", "structure": {"cell": {"a": 5.785, "b": 3.141, "c": 6.535, "beta": 92.05}, "sites": [["Ru", "1a", 0, 0, 0], ["Ru", "1b", 0.4575, 0.5, 0.4652], ["Sb", "1a", 0.1529, 0, 0.6305], ["Sb", "1a", 0.7867, 0, 0.3438], ["Sb", "1b", 0.6365, 0.5, 0.8585], ["P", "1b", 0.2821, 0.5, 0.1288]], "relaxed_in": "r²SCAN", "starting_structure": "a calculated one from the Open Quantum Materials Database"}, "values": {"sites": {"Sb1": {"isomer_shift_mm_per_s": 0.05, "quadrupole_coupling_mm_per_s": 11.46, "Vzz_1e21_V_per_m2": -26.1, "asymmetry": 0.73, "Vzz_axis": "towards a neighbouring Ru"}, "Sb2": {"isomer_shift_mm_per_s": 0.05, "quadrupole_coupling_mm_per_s": 11.26, "Vzz_1e21_V_per_m2": -25.7, "asymmetry": 0.73, "Vzz_axis": "at 19° to its shortest bond (to Ru)"}, "Sb3": {"isomer_shift_mm_per_s": -0.69, "quadrupole_coupling_mm_per_s": 10.41, "Vzz_1e21_V_per_m2": -23.7, "asymmetry": 0.96, "Vzz_axis": "at 15° to its shortest bond (to Ru)"}}, "mean_isomer_shift_mm_per_s": -0.2}, "ground_state": {"method": "r²SCAN", "program": "dft", "energy_above_hull_meV_per_atom": 88, "magnetic_order": "none"}, "notes_on_the_results": {"notes": ["By Löwdin's projections, Sb1's valence shell holds 1.61 s and 3.23 p electrons, of which the p orbital along the axis of Vzz holds 1.23 electrons, and the two across it 1.00 each on average; Sb2's valence shell holds 1.60 s and 3.21 p electrons, of which the p orbital along the axis of Vzz holds 1.22 electrons, and the two across it 1.00 each on average; Sb3's valence shell holds 1.67 s and 3.18 p electrons, of which the p orbital along the axis of Vzz holds 1.21 electrons, and the two across it 0.99 each on average. These counts move charge from anions to cations, so they compare only between sites with like neighbours, and to about 0.03 electron. In our tests such counts followed large changes of a gradient, but not always those of about 10%. In a few test crystals an s electron was worth about −19 mm/s of shift, and a p electron +1.", "The remaining notes are on the crystal's structure and ground state.", "In r²SCAN, a gap as narrow as this crystal's is often half the real one, or less."]}, "run_times": {"this_property": ["r²SCAN single point with electric field gradients (6 atoms, 756 k-points): 34 s on 4 vCPUs (AMD EPYC).", "r²SCAN single point (6 atoms, 756 k-points): 53 s on 4 vCPUs (AMD EPYC).", "Together these used 5.8 vCPU-minutes."]}}